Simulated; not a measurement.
{"formula": "FePd3Pt4", "space_group": "I4/mmm", "property": "surface energy and work function", "of": {"face": "(1 0 1)", "terminations": ["half a plane of Pd, with Pt at 0.48 Å, Pd at 0.94 Å and Pt at 1.39 Å beneath it as cut", "half a plane of Pd, with Pt at 0.50 Å and Fe at 0.95 Å beneath it as cut"]}, "method": {"name": "r²SCAN on a slab", "program": "dft", "known_error": "In our r²SCAN tests on four faces of Fe and Ni, work functions were 0.25 to 1.0 eV too low, and Fe's mean surface energy matched measurement; other magnets' are untested."}, "notes": ["The slab was started in the crystal's magnetic order, and no other was tried at the face.", "The surface stress is rough: in our test on one face of a metal, it went from 0.8 to 1.9 N/m with the mesh and the thickness.", "The moments are sizes, for each element's outermost atoms, however deep those lie. Each is within a sphere whose radius is about 0.4 of its atom's shortest bond, so a change in that bond at the face changes the value by that alone.", "The cut leaves half of one plane on each side, and a face that ends in a whole plane can have very different values.", "The slab's two sides differ, so its energy and stress are their means, and any pair of numbers is in the order of the terminations.", "The slab is bare and stoichiometric. A learned potential (PET-OMat) chose its cut and starting positions, from which r²SCAN relaxed it, with its middle held. A reconstruction may have been missed, and no other thickness was tried.", "The values leave out spin–orbit coupling.", "The remaining notes are on the crystal's structure and ground state.", "r²SCAN puts the magnetic metals Cr, Fe and Co too low in energy beside many of their compounds, so one that has been made can seem unstable, most of all where that element is among its competing phases.", "r²SCAN can give a metal moments that are too large, or that the real one lacks, and can choose the wrong order."], "values": {"mean_surface_energy_J_per_m2": 2.12, "work_function_eV": [5.07, 5.02], "mean_tensile_surface_stress_averaged_over_directions_N_per_m": 2.4, "outer_atoms_move_out_from_slab_middle_A": [{"Pd": -0.15}, {"Pd": -0.15}], "moment_within_spheres_of_topmost_atoms_μB": [{"Pd": 0.23, "Pt": 0.32, "Fe": 3.56}, {"Pd": 0.18, "Pt": 0.39, "Fe": 3.58}], "their_moment_within_spheres_in_the_crystal_μB": [{"Pd": 0.35, "Pt": 0.42, "Fe": 3.57}, {"Pd": 0.35, "Pt": 0.42, "Fe": 3.57}]}, "structure": {"cell": {"a": 3.897, "c": 15.632}, "sites": [["Fe", "2a", 0, 0, 0], ["Pd", "2b", 0, 0, 0.5], ["Pd", "4e", 0, 0, 0.2521], ["Pt", "8g", 0, 0.5, 0.1205]], "relaxed_in": "r²SCAN", "starting_structure": "a calculated one from the Alexandria database", "slab": {"atoms": 48, "thickness_A": 11.3, "surface_cell": {"a": 7.79, "b": 8.29, "gamma": 103.6}}}, "ground_state": {"method": "r²SCAN", "program": "dft", "energy_above_hull_meV_per_atom": 2, "magnetic_order": "ferromagnetic"}, "notes_on_the_results": {"notes": ["The cut breaks 25.5 Pd–Pt (2.71 to 2.83 Å), 12.7 Pt–Pt (2.76 Å), 6.4 Fe–Pd (2.76 Å), 6.4 Fe–Pt (2.71 Å) and 6.4 Pd–Pd (2.76 Å) bonds per nm², for the two new faces together.", "Another cut of this face gives 2.14 J/m², as the mean of its two sides.", "Another cut of this face gives 2.13 J/m²."]}, "run_times": {"this_property": ["The learned potential PET-OMat, first guess at the structure, which DFT may not use (8 atoms): 10 s on 4 vCPUs (AMD EPYC).", "The learned potential PET-OMat, screening and relaxations of candidate slabs, 3 runs (at most 96 atoms): from 29 s (1 face) to 2.4 min (14 faces) on 16 vCPUs, summing to 3.5 min.", "r²SCAN relaxation in a fixed cell, 5 runs (spin-polarised, cell with vacuum): from 77 s (16 atoms, 100 k-points, 5 steps) to 8.1 min (48 atoms, 25 k-points, 4 steps) on 16 vCPUs (Intel Xeon), summing to 20 min.", "r²SCAN single point, 10 runs (spin-polarised): from 43 s (16 atoms, 196 k-points, cell with vacuum) to 10 min (40 atoms, 60 k-points, cell with vacuum) on 16 vCPUs, summing to 42 min.", "Together these used 18 vCPU-hours.", "These runs were for 5 cuts of its faces together."]}}